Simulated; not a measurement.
{"formula": "SrGeO3", "space_group": "Pm-3m", "property": "quasiparticle band gap", "method": {"name": "G₀W₀ from r²SCAN, without phonons or spin–orbit coupling, but for the values that name the coupling", "program": "dft", "known_error": "In our tests on 25 oxides such as SnO₂, CaO and LaAlO₃, G₀W₀ from r²SCAN missed 12 measured band gaps by 0.4 eV on average, either way, and lay 0.3 above 13 edges of absorption."}, "notes": ["For the gap with spin–orbit coupling, each band edge is moved as the coupling moves it in r²SCAN.", "Excitons absorb light below this gap: by some tens of meV in a covalent semiconductor, by up to several tenths of an eV in an oxide, and by 1 to 4 eV where molecular ions or separate groups, such as NO₂⁻ or VO₄³⁻, hold them.", "The DFT code gives the quasiparticle levels, and our own scripts extrapolate them in plane waves and k-points and interpolate them onto a denser mesh of k-points.", "The remaining notes are on the crystal's structure and ground state.", "The measured crystal that matches it was made under high pressure, and may be only metastable at normal pressure.", "A real form can lie above another if it is made at high pressure or temperature. DFT can also misrank two forms, as r²SCAN puts rutile above anatase, and hcp Co above bcc."], "caution": "Some of these results are doubtful; see the notes after them.", "values": {"band_gap_eV": 2.57, "gap_type": "indirect", "valence_top_at": "R", "conduction_bottom_at": "Γ", "least_direct_gap_eV": 3.31, "least_direct_gap_at": "Γ", "numerical_error_eV": 0.07, "quasiparticle_weight_at_valence_top": 0.78, "quasiparticle_weight_at_conduction_bottom": 0.84, "gap_between_the_same_states_in_r²SCAN_eV": 0.95, "gap_between_the_same_states_with_bare_exchange_eV": 10.4, "band_gap_with_spin_orbit_eV": 2.57, "least_direct_gap_with_spin_orbit_eV": 3.29}, "measured": ["The measured band gap is 2.7 eV, an indirect gap, at an unstated temperature, taken here to be of the form with space group Pm-3m (quoted by Liu et al., arXiv:2202.13494, 2022).", "The measured least direct gap is 3.5 eV, at an unstated temperature (quoted by Liu et al., arXiv:2202.13494, 2022).", "A measured gap includes the effects of vibrations and of spin–orbit coupling, which usually narrow it, and an optical one is lower again by the exciton's binding. Where the gap is indirect, a value that isn't said to be direct or indirect may be the lowest direct gap.", "Measured: band gap 2.7 eV (cubic perovskite).", "Measured: band gap 2.8 eV (cubic perovskite).", "Measured: smallest direct gap 3.5 eV (cubic perovskite)."], "structure": {"cell": {"a": 3.803}, "sites": [["Sr", "1a", 0, 0, 0], ["Ge", "1b", 0.5, 0.5, 0.5], ["O", "3c", 0, 0.5, 0.5]], "relaxed_in": "r²SCAN", "starting_structure": "a measured one from the Crystallography Open Database"}, "ground_state": {"method": "r²SCAN", "program": "dft", "energy_above_hull_meV_per_atom": 84, "band_gap_eV": 0.95, "magnetic_order": "none"}, "notes_on_the_results": {"notes": ["On 256 k-points, with the screening and the empty bands cut off at 100 eV, G₀W₀'s gap is an unconverged 2.31 eV. Extrapolating the mesh, from 128 and 256 points, changes that by +0.02 eV. Extrapolating the basis, by runs with harder PAW files and cutoffs of up to 600 eV on a coarser mesh, changes it by +0.24 eV. The numerical error is about ±0.07 eV, mostly from the basis.", "G₀W₀ more than doubles r²SCAN's gap, so it depends more than usual on that start. In our tests on 14 such crystals, a start from HSE06 gave 0.1 to 1.3 eV more, with a median of 0.45.", "Spin–orbit coupling changes r²SCAN's gap by under 0.02 eV.", "The remaining notes are on the crystal's structure and ground state.", "The crystal lies 84 meV per atom above another structure of this formula, a measured one (COD 1530475) in space group P-1."]}, "run_times": {"this_property": ["G₀W₀@r²SCAN quasiparticle energies with their ground state, 6 runs (5 atoms): from 5 s (2×2×2 k-mesh, 146 bands, 100 eV screening cutoff) to 53 s (2×2×2 k-mesh, 1,856 bands, 600 eV screening cutoff) on 4 vCPUs (AMD EPYC), summing to 2.0 min.", "r²SCAN+SOC single point with band energies (5 atoms, 256 k-points, with a search for the band edges over many further k-points): 9 s on 4 vCPUs (AMD EPYC).", "Together these used 8.5 vCPU-minutes."]}}